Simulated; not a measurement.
{"formula": "RbNa(O2)2", "space_group": "P-1", "property": "electric field gradients and quadrupole couplings", "method": {"name": "r²SCAN", "program": "dft", "known_error": "In our tests on 74 crystals, none a known magnet or with a U, 83 quadrupole couplings lay typically 10% from the measured ones, but small ones can be far off, and in four salts with nearly degenerate d orbitals Fe's Mössbauer splittings were mostly 1.6 to 3 times too large."}, "notes": ["The gradients are for atoms at rest. Vzz is the tensor's principal value of largest size. A coupling is the size of eQVzz/h, for the isotope's tabulated quadrupole moment Q (Stone, IAEA, INDC(NDS)-0833, 2021). A site's number counts its element's sites in the structure's order.", "The gradients are those of the magnetic state, whose order, uneven filling of the orbitals or slight distortion can give a site a gradient or an asymmetry that the structure's symmetry forbids. Where it makes a site's atoms differ, the largest is given. An NQR line leaves out the hyperfine field of that order, which would split it.", "The remaining notes are on the crystal's structure and ground state.", "Where the moments lie on non-metals, the gap in r²SCAN can be far narrower than a hybrid functional's.", "r²SCAN can choose the wrong magnetic order, or give one to a crystal that really has none."], "caution": "Some of these results are doubtful; see the notes after them.", "values": {"sites": {"Rb": {"Vzz_1e21_V_per_m2": 3.75, "asymmetry": 0.34, "isotope": "87Rb", "quadrupole_coupling_size_MHz": 12.1, "highest_NQR_line_MHz": 6.17}, "Na": {"Vzz_1e21_V_per_m2": 0.59, "asymmetry": 0.82, "Vzz_axis": "at 87° to its shortest bond (to O)", "isotope": "23Na", "quadrupole_coupling_size_MHz": 1.49, "highest_NQR_line_MHz": 0.822}, "O1": {"Vzz_1e21_V_per_m2": -24.2, "asymmetry": 0.85, "isotope": "17O", "quadrupole_coupling_size_MHz": 15.0, "highest_NQR_line_MHz": 4.07}, "O2": {"Vzz_1e21_V_per_m2": -25.2, "asymmetry": 0.85, "isotope": "17O", "quadrupole_coupling_size_MHz": 15.6, "highest_NQR_line_MHz": 4.22}, "O3": {"Vzz_1e21_V_per_m2": -25.2, "asymmetry": 0.86, "isotope": "17O", "quadrupole_coupling_size_MHz": 15.6, "highest_NQR_line_MHz": 4.23}, "O4": {"Vzz_1e21_V_per_m2": -24.7, "asymmetry": 0.87, "isotope": "17O", "quadrupole_coupling_size_MHz": 15.3, "highest_NQR_line_MHz": 4.12}}}, "structure": {"cell": {"a": 4.361, "b": 6.748, "c": 7.326, "alpha": 101.63, "beta": 98.33, "gamma": 101.19}, "sites": [["Rb", "2i", 0.2411, 0.2463, 0.4564], ["Na", "2i", 0.1957, 0.7749, 0.0533], ["O", "2i", 0.1257, 0.5875, 0.2967], ["O", "2i", 0.2222, 0.0432, 0.8629], ["O", "2i", 0.2543, 0.4753, 0.1694], ["O", "2i", 0.375, 0.9898, 0.7222]], "relaxed_in": "r²SCAN", "starting_structure": "a calculated one from the Alexandria database"}, "ground_state": {"method": "r²SCAN", "program": "dft", "energy_above_hull_meV_per_atom": 37, "magnetic_order": "ferromagnetic", "kind_of_order_is_decided_in_this_method": false}, "notes_on_the_results": {"notes": ["Where the asymmetry is near 1, Vzz's sign and axis say little.", "The remaining notes are on the crystal's structure and ground state.", "The crystal's relaxation began in space group C2/m with 6 atoms in the primitive cell, and didn't keep that symmetry.", "The magnetic order is undecided, since the lowest states are too close to rank with confidence.", "The gap depends on the order: in r²SCAN and on the same k-points, another state, with opposed spins and no net moment, has a gap that is 0.26 eV wider."]}, "run_times": {"this_property": ["r²SCAN single point with electric field gradients (24 atoms, 320 k-points, spin-polarised): 2.5 min on 16 vCPUs (Intel Xeon)."]}}